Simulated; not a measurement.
{"formula": "RuIn3", "space_group": "P4_2/mnm", "property": "surface energy and band edges", "of": {"face": "(1 1 1)", "terminations": ["2 In, with Ru at 0.31 Å beneath it as cut", "In, with 2 In at 0.19 Å beneath it as cut"]}, "method": {"name": "r²SCAN on a slab, with HSE06 for the band edges that are marked so", "program": "dft", "known_error": "In our tests on ten faces, ionisation energies were on average 0.4 eV off in HSE06 and 0.8 in r²SCAN, and up to 1.1 and 1.7 too low (MgO), and seven faces' affinities 0.3 and 0.4 eV off on average, and up to 0.9 and 1.2; the surface energy is untested."}, "notes": ["The band edges given are the crystal's own.", "The surface stress is rough: in our test on one face of a metal, it went from 0.8 to 1.9 N/m with the mesh and the thickness.", "The cut breaks 18.3 In–In (3.08 to 3.45 Å), 10.3 Ru–In (2.65 to 2.78 Å) and 1.1 Ru–Ru (3.10 Å) bonds per nm², for the two new faces together.", "The slab's two sides differ, so its energy and stress are their means, and any pair of numbers is in the order of the terminations.", "The slab is bare and stoichiometric. A learned potential (PET-OMat) chose its cut and starting positions, from which r²SCAN relaxed it, with its middle held. A reconstruction may have been missed.", "The remaining notes are on the crystal's structure and ground state.", "In an intermetallic compound, boride, carbide or silicide of a transition metal, the gap in r²SCAN can be too wide as well as too narrow."], "caution": "Some of these results are doubtful; see the notes after them.", "structure": {"cell": {"a": 7.022, "c": 7.297}, "sites": [["Ru", "4f", 0.156, 0.156, 0], ["In", "4c", 0, 0.5, 0], ["In", "8j", 0.3448, 0.3448, 0.2636]], "relaxed_in": "r²SCAN", "starting_structure": "a calculated one from the Materials Project", "slab": {"atoms": 80, "thickness_A": 20.5, "surface_cell": {"a": 9.93, "b": 10.13, "gamma": 60.6}}}, "values": {"mean_surface_energy_J_per_m2": 1.07, "ionisation_energy_eV": [4.3, 4.4], "electron_affinity_eV": [3.91, 4.01], "ionisation_energy_hse06_eV": [4.28, 4.39], "electron_affinity_hse06_eV": [3.72, 3.83], "work_function_eV": [4.21, 4.31], "mean_tensile_surface_stress_averaged_over_directions_N_per_m": 1.4, "outer_atoms_move_out_from_slab_middle_A": [{"In": -0.23}, {"In": 0.12}]}, "ground_state": {"method": "r²SCAN", "program": "dft", "energy_above_hull_meV_per_atom": 0, "magnetic_order": "none"}, "notes_on_the_results": {"notes": ["The slab has no gap, because its faces have states of their own or charge passes between them. Moments or a larger reconstruction could open a gap and lower the energy.", "The band edges in HSE06 rest on its gap for the crystal, of 0.56 eV. In our tests on eight semiconductors of Ru or Ir, HSE06's gaps were 0.3 eV wider than measured on average, and r²SCAN's were the nearer in six.", "HSE06 was run on a mesh that is coarse for a slab with no gap, so its band edges are less sure.", "Another cut of this face gives 1.09 J/m²."]}, "run_times": {"this_property": ["The learned potential PET-OMat, first guess at the structure, which DFT may not use (16 atoms): 7 s on 4 vCPUs (AMD EPYC).", "The learned potential PET-OMat, screening and relaxations of candidate slabs, 3 runs (at most 128 atoms): from 51 s (1 face) to 8.0 min (13 faces) on 16 vCPUs, summing to 10 min.", "r²SCAN single point, 25 runs: from 11 s (16 atoms, 576 k-points) to 27 min (80 atoms, 36 k-points, cell with vacuum) on 16 vCPUs, summing to 2.1 h.", "r²SCAN single point, 7 runs: from 10 s (16 atoms, 80 k-points) to 2.1 min (32 atoms, 9 k-points, cell with vacuum) on 4 vCPUs (AMD EPYC), summing to 6.1 min.", "r²SCAN single point, 4 runs (cell with vacuum): from 10 min (96 atoms, 36 k-points) to 40 min (160 atoms, 24 k-points) on 32 vCPUs, summing to 79 min.", "r²SCAN relaxation in a fixed cell, 16 runs (cell with vacuum): from 2.9 min (32 atoms, 30 k-points, 4 steps) to 2.2 h (96 atoms, 16 k-points, 3 steps) on 16 vCPUs, summing to 6.6 h.", "r²SCAN relaxation in a fixed cell, 2 runs (160 atoms, cell with vacuum): 58 min (12 k-points, 4 steps) and 62 min (6 k-points, 6 steps) on 32 vCPUs (AMD EPYC).", "HSE06 single point with band energies (16 atoms, 54 k-points, bands at 7 k-points): 5.6 min on 16 vCPUs (AMD EPYC).", "r²SCAN single point with band energies (16 atoms, 54 k-points, bands at 1 k-point): 29 s on 4 vCPUs (AMD EPYC).", "r²SCAN single point with band energies (160 atoms, 24 k-points, bands at 12 k-points, cell with vacuum): 64 min on 32 vCPUs (Intel Xeon).", "HSE06 single point, 3 runs (9 k-points, cell with vacuum): from 6.2 min (32 atoms) to 1.8 h (48 atoms) on 16 vCPUs, summing to 2.1 h.", "HSE06 single point, 2 runs (64 atoms, cell with vacuum): 1.9 h (9 k-points) and 1.9 h (6 k-points) on 32 vCPUs (AMD EPYC).", "Together these used 440 vCPU-hours.", "These runs were for 6 cuts of its faces together."]}}